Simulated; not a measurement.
{"property": "formation energy and charge levels of a defect in a 2D semiconductor or insulator", "host": "monolayer PdS₂ (pentagonal)", "formula": "PdS2", "defect": "Ta on a site of Pd", "symbol": "Ta_Pd", "series": ["Atoms on a site of Pd, in monolayer PdS₂, with what is put in changing", "Monolayers with Ta on the site of a cation, with the host changing"], "method": "Plane-wave PAW DFT in our DFT code, on a free-standing monolayer that repeats only in its plane, with no symmetry and no vibrations. r²SCAN+rVV10 made 100 rough relaxations in a cell of 48 sites at one k-point, from different sites, remade bonds, random moves and net spins, and from the lowest neutral shapes among 120 relaxations in a learned potential. The search had no starts from the learned potential PET-MAD. In 3,051 other cases its starts gave a neutral form over 0.1 eV (4% of a typical gap) below the other first starts' in 1.0%, and such a form of another defect in 2.4%. That test covered only neutral states. r²SCAN+rVV10 relaxed the lowest few at each charge in the main cell of 72 sites at Γ, and HSE06, which has no dispersion here, relaxed the lowest few of those, and each charge's shape at the next. r²SCAN+rVV10 also tried HSE06's lowest. rev-vdW-DF2 relaxed only r²SCAN+rVV10's lowest, or failing that HSE06's. Each of these three functionals has its own lattice, which is held. Forces were brought under 0.025 eV/Å. The charges from −2 to +2 were tried. The screened hybrid is a single point on HSE06's structure. It is r²SCAN with a share of exact exchange that follows the sheet's calculated screening, from 7% at short range to 100% at long range. Spin–orbit coupling is only in the values that name it, which are single points with any moment along the normal. Each listed charge's lowest state in the main cell was tested by our DFT code's search for lower electronic states. A charged cell is corrected to a lone defect by our own form of the dielectric-slab correction (after Komsa and others, Phys. Rev. X 4, 031044), with r²SCAN+rVV10's static polarisabilities and the far atoms' potentials. The large cell has 180 sites.", "lab_check_and_known_error": "This kind missed its lab check for levels, sites and ionisation energies, and passed it for the type of doping. The levels were measured by tunnelling in Mo and W dichalcogenides on substrates, while these sheets are free, and are themselves uncertain by 0.1 to 0.35 eV. With spin–orbit shifts added, HSE06's one-electron levels missed 21 measured depths by 0.30 eV on average (14% of the gap, against a mark of 10%), mostly by being shallower, and ordered 87% of clearly different pairs rightly. Its charge transition levels missed 12 by 0.29 eV (15%), the screened hybrid's by 0.27 (14%), and both ordered only 55% rightly. HSE06 had the measured type of doping in 24 of 26 cases, and the site, shape or spin in 10 of 14, some of them measured on thicker crystals, and two hosts' ionisation energies missed by 3% on average. Before doubtful measurements were set aside those were 25 of 29, 10 of 15 and, for three hosts, 6%. No formation energy was checked against a measurement. In r²SCAN+rVV10, and mostly in Mo and W dichalcogenides, a cell about twice as large moved formation energies and levels by 0.02 eV on average (under 1% of the mean energy or gap), though a shallow carrier's can move by 0.2. In that functional VASP repeated 49 formation energies to 0.02 eV on average (0.7% of their mean size), and 99 levels to under 0.01 eV (0.3% of the gap). In 59 cases from across this kind, a search with three times the starts found an HSE06 state that was over 0.1 eV lower (4% of a typical gap) at 10 of 195 charges, by up to 0.85 eV, though at none in a Mo or W dichalcogenide.", "definitions": "A defect counts as named while its guests stay near their sites and no other atom leaves its own by most of a bond. Other defects of the same atoms, such as swaps, weren't searched in full. Charge transition levels are thermodynamic, between the lowest shapes and spins found at each charge, and include the weakly screened energy of charging a sheet in vacuum. Of the band gaps, only the screened hybrid's and G₀W₀'s have that energy too, so a level just beyond another method's edge (a negative depth) can be inside a free sheet's gap. The screened hybrid's depths can be a few tenths of an eV too large, as its gap is mostly wider than G₀W₀'s and lacks spin–orbit coupling. A substrate or a dielectric would narrow the gap, and make donors and acceptors shallower. A carrier spreads over the cell if its mean weight on the outer half of the atoms is over 60% of that on all. A charge that is only such a carrier isn't counted, and a method that doesn't hold a charge has no value for its levels. A defect that is positive at mid-gap acts as a donor, and one that is negative as an acceptor, while a neutral one may still be a deep trap. There two charges are given where a level lies within 0.1 eV, and a neutral defect's spread carrier counts as given up. The screening length is 2π times the in-plane polarisability. One-electron levels are Kohn–Sham eigenvalues above that method's valence band, aligned by the far atoms with no charge correction. They're among the ten bands on either side of the last filled one, less those that spread over the cell. Without spin or spin–orbit coupling each holds two electrons. HSE06's solid reservoirs have r²SCAN+rVV10's cells, which are scaled to its own minimum unless they hold layers, chains or molecules. In a limit that is rich in one of the host's elements, the monolayer sets the other's, and no further compound is considered. A method in which the monolayer is unstable against its elements has no such limits. Heights count from the bent sheet, and nearest atoms are in Å from the defect's middle, with z along the normal. Moments are Hirshfeld's. A small v is a vacancy.", "notes": ["HSE06 suits metals poorly, so its formation energies that rest on metallic Pd are less sure, though the levels don't rest on that. In HSE06, r²SCAN+rVV10 and rev-vdW-DF2 that metal has a cohesion of about 3.0, 4.4 and 4.0 eV an atom.", "Ta_Pd(-1) bends or strains the whole cell, so its energy depends on the cell's size.", "In r²SCAN+rVV10 the level to the charge +2 lies well inside the valence band, and isn't listed.", "In HSE06 the level to the charge -2 lies well inside the conduction band, and isn't listed."], "host_values": {"lattice_constants_Å": {"HSE06": [5.427, 5.524], "r²SCAN+rVV10": [5.407, 5.526], "rev-vdW-DF2": [5.435, 5.551]}, "bonds_in_HSE06_Å": {"S–S": [2.08], "Pd–S": [2.31, 2.32]}, "band_gap_eV": {"HSE06": 2.19, "screened hybrid": 2.76, "r²SCAN+rVV10": 1.44, "rev-vdW-DF2": 1.3, "r²SCAN+rVV10 with spin–orbit coupling": 1.41, "G₀W₀ from r²SCAN, on HSE06's structure": 2.49}, "valence_band_from_the_vacuum_eV": {"HSE06": -6.2, "screened hybrid": -6.53, "r²SCAN+rVV10": -5.75, "rev-vdW-DF2": -5.78, "r²SCAN+rVV10 with spin–orbit coupling": -5.75}, "static_screening_length_in_r²SCAN+rVV10_Å": 24.8, "formation_energy_eV_per_formula_unit": {"HSE06": -1.29, "r²SCAN+rVV10": -0.65, "rev-vdW-DF2": -0.58}}, "formation_energy_when_neutral_eV": {"from bcc Ta and fcc Pd": {"HSE06": 0.67, "r²SCAN+rVV10": 0.1, "rev-vdW-DF2": 0.18, "r²SCAN+rVV10 in the large cell": 0.08}, "on the two limits": "They are lower bounds, since a guest's own compounds with the host's elements may form first, which can raise them by several eV.", "S-rich, with Ta from bcc Ta": {"HSE06": -0.62, "r²SCAN+rVV10": -0.54, "rev-vdW-DF2": -0.41}, "Pd-rich, with Ta from bcc Ta": {"HSE06": 0.67, "r²SCAN+rVV10": 0.1, "rev-vdW-DF2": 0.18}}, "charge_with_the_Fermi_level_at_mid_gap": {"HSE06": "0", "screened hybrid": "0", "r²SCAN+rVV10": "0", "rev-vdW-DF2": "0"}, "charges_stable_within_the_gap": {"HSE06": [1, 0, -1], "screened hybrid": [1, 0, -1]}, "charge_transition_levels": [{"transition": "(+1/0)", "from_the_vacuum_eV": {"HSE06": -5.45, "screened hybrid": -5.51, "r²SCAN+rVV10": -5.45, "rev-vdW-DF2": -5.55, "r²SCAN+rVV10 with spin–orbit coupling": -5.45, "r²SCAN+rVV10 in the large cell": -5.45}, "above_the_valence_band_eV": {"HSE06": 0.75, "screened hybrid": 1.02, "r²SCAN+rVV10": 0.3, "rev-vdW-DF2": 0.23, "r²SCAN+rVV10 with spin–orbit coupling": 0.3, "r²SCAN+rVV10 in the large cell": 0.3}, "below_the_conduction_band_eV": {"HSE06": 1.44, "screened hybrid": 1.74, "r²SCAN+rVV10": 1.13, "rev-vdW-DF2": 1.07, "r²SCAN+rVV10 with spin–orbit coupling": 1.12, "r²SCAN+rVV10 in the large cell": 1.13}}, {"transition": "(0/-1)", "caution": "Some of these results are doubtful; see the notes after them.", "from_the_vacuum_eV": {"HSE06": -4.32, "screened hybrid": -4.47, "r²SCAN+rVV10": -4.54, "rev-vdW-DF2": -4.71, "r²SCAN+rVV10 with spin–orbit coupling": -4.54, "r²SCAN+rVV10 in the large cell": -4.49}, "above_the_valence_band_eV": {"HSE06": 1.88, "screened hybrid": 2.06, "r²SCAN+rVV10": 1.21, "rev-vdW-DF2": 1.07, "r²SCAN+rVV10 with spin–orbit coupling": 1.2, "r²SCAN+rVV10 in the large cell": 1.26}, "below_the_conduction_band_eV": {"HSE06": 0.3, "screened hybrid": 0.69, "r²SCAN+rVV10": 0.22, "rev-vdW-DF2": 0.23, "r²SCAN+rVV10 with spin–orbit coupling": 0.21, "r²SCAN+rVV10 in the large cell": 0.18}, "notes_on_the_results": {"caution": ["At the charge -1 the same atoms were 0.5 eV lower as another defect, in r²SCAN+rVV10's rough search, though against the neutral state the counted one then gained most of that in the main cell."]}}], "agreement_of_the_methods": "HSE06, r²SCAN+rVV10 and rev-vdW-DF2 agree on the sign of the formation energy from the elements, and span 0.57 eV, or 85% of the largest. HSE06, screened hybrid, r²SCAN+rVV10 and rev-vdW-DF2 agree on its charge at mid-gap. From the vacuum, the 4 functionals' (+1/0) levels span 0.10 eV, or 5% of HSE06's gap. From the vacuum, the 4 functionals' (0/-1) levels span 0.39 eV, or 18% of HSE06's gap.", "states": [{"charge": 1, "method": "HSE06", "net_spin_μB": 0, "structure": "One S lies 1.23 Å outwards and 0.54 Å sideways from a site of S, with 1 Ta at 2.17 Å and 1 Pd at 2.52 Å. From it, that site's other neighbours are 1 S at 3.43 Å. One Ta lies 0.08 Å along the normal and 0.89 Å sideways from a site of Pd, with 5 S at 2.17, 2.36, 2.44, 2.55 and 2.82 Å and 2 Pd at 3.28 and 3.30 Å. Those two sites are 2.32 Å apart. The sheet bends by 0.5 Å across the cell.", "Bader_charges_e": ["S -0.59", "Ta +2.06"], "one_electron_levels_in_the_gap_eV": {"HSE06": ["1.52: empty, 47% on S, 28% on Ta, 24% on Pd", "1.81: empty, 48% on S, 39% on Pd, 12% on Ta", "2.00: empty, 53% on S, 32% on Pd, 16% on Ta", "2.11: empty, 55% on S, 36% on Pd, 9% on Ta"], "r²SCAN+rVV10 with spin–orbit coupling": ["0.85 (×2): empty", "1.11 (×2): empty", "1.29 (×2): empty", "1.38 (×2): empty"]}, "charge_correction_eV": 0.71, "nearest_atoms": ["S -0.12 -0.40 2.09", "Ta 0.69 0.52 0.29", "S 3.37 1.12 -0.33", "S -1.34 1.04 -0.77", "S 1.90 -1.62 -0.39", "Pd -1.00 -2.29 0.67", "S 0.93 2.79 1.16", "S -3.10 -1.71 -0.19", "S 1.15 -3.02 0.96", "Pd -3.68 0.48 0.01", "S 4.72 -0.16 0.64", "Pd -1.08 3.27 0.09", "S 2.05 3.84 -0.28"]}, {"charge": 0, "method": "HSE06", "net_spin_μB": 1, "structure": "One S lies 1.14 Å outwards and 0.41 Å sideways from a site of S, with 1 Ta at 2.21 Å and 1 Pd at 2.39 Å. From it, that site's other neighbours are 1 S at 3.39 Å. One Ta lies 0.10 Å along the normal and 0.98 Å sideways from a site of Pd, with 5 S at 2.21, 2.38 (×2), 2.60 and 2.97 Å and 2 Pd at 3.23 and 3.35 Å. Those two sites are 2.32 Å apart. The sheet bends by 0.4 Å across the cell.", "largest_moments_μB": ["Ta 0.55", "S 0.10", "S 0.08", "Pd 0.06"], "Bader_charges_e": ["S -0.64", "Ta +1.92"], "one_electron_levels_in_the_gap_eV": {"HSE06": ["0.91: up, filled, 49% on S, 36% on Ta, 16% on Pd", "2.03: up, empty, 49% on S, 43% on Pd, 8% on Ta", "2.00: down, empty, 53% on S, 33% on Pd, 14% on Ta", "2.09: down, empty, 48% on S, 44% on Pd, 8% on Ta"], "r²SCAN+rVV10 with spin–orbit coupling": ["0.61: filled", "1.12: empty", "1.26: empty", "1.29: empty"]}, "nearest_atoms": ["S -0.27 -0.46 2.03", "Ta 0.72 0.55 0.33", "S 3.54 1.13 -0.37", "S -1.31 1.13 -0.77", "S 2.04 -1.62 -0.19", "Pd -0.93 -2.34 0.72", "S 1.08 2.77 1.11", "S -2.95 -1.68 -0.23", "S 1.23 -3.02 1.13", "Pd -3.57 0.50 0.01", "Pd -0.97 3.30 0.10", "S 4.87 -0.08 0.69", "S 2.17 3.88 -0.37"], "next_states_found": [{"higher_by_eV": {"HSE06": 0.02}, "net_spin_μB": 1, "structure": "One S lies 1.62 Å inwards and 0.21 Å sideways from a site of S, with 1 S at 2.06 Å, 1 Pd at 2.36 Å and 1 Ta at 2.47 Å. One S lies 1.15 Å outwards and 0.96 Å sideways from a site of S, with 1 Ta at 2.19 Å and 1 Pd at 2.48 Å. From it, that site's other neighbours are 1 S at 3.50 Å. One Ta lies 0.08 Å along the normal and 0.83 Å sideways from a site of Pd, with 5 S at 2.19, 2.47, 2.49, 2.53 and 2.72 Å and 2 Pd at 3.15 and 3.53 Å. The sheet bends by 0.5 Å across the cell."}]}, {"charge": -1, "method": "HSE06", "net_spin_μB": 0, "structure": "One S lies 1.32 Å outwards and 0.52 Å sideways from a site of S, with 1 Ta at 2.22 Å and 1 Pd at 2.37 Å. From it, that site's other neighbours are 1 S at 3.49 Å. One Ta lies 0.27 Å inwards and 1.03 Å sideways from a site of S, with 4 S at 2.21 (×2), 2.35 and 2.57 Å and 2 Pd at 3.08 and 3.20 Å. A site of Pd is empty, and around it S–S is 3.17 and 3.68 Å, against 3.18 and 3.37 Å in the perfect sheet. Those two sites are 2.32 Å apart. Of the host's atoms, these have drawn apart: S–S from 2.08 to 3.17 Å. The sheet bends by 0.5 Å across the cell.", "Bader_charges_e": ["S -0.66", "Ta +2.03"], "one_electron_levels_in_the_gap_eV": {"HSE06": ["0.43: up, filled, 75% on S, 24% on Pd", "0.97: up, filled, 74% on S, 21% on Pd, 5% on Ta", "2.03: up, empty, 50% on S, 44% on Pd, 6% on Ta", "2.14: up, empty, 52% on S, 43% on Pd, 5% on Ta", "0.43: down, filled, 75% on S, 24% on Pd", "0.97: down, filled, 74% on S, 21% on Pd, 5% on Ta", "2.03: down, empty, 50% on S, 44% on Pd, 6% on Ta", "2.14: down, empty, 52% on S, 43% on Pd, 5% on Ta"], "r²SCAN+rVV10 with spin–orbit coupling": ["0.36 (×2): filled", "0.69 (×2): filled"]}, "charge_correction_eV": 0.8, "nearest_atoms": ["S -0.91 -0.65 2.32", "Ta 0.15 0.40 0.69", "S -1.68 0.96 -0.67", "S 1.75 -1.56 0.21", "S 3.38 1.06 -0.51", "S 0.61 2.40 1.51", "Pd -1.28 -2.46 0.84", "Pd -1.20 3.12 0.14", "S -3.27 -1.79 -0.17", "S 0.88 -3.10 1.34", "Pd -3.88 0.39 0.09", "S 4.65 -0.05 0.70"], "next_states_found": [{"higher_by_eV": {"HSE06": 0.0}, "net_spin_μB": 0, "structure": "One S lies 1.20 Å outwards and 0.48 Å sideways from a site of S, with 1 Ta at 2.23 Å and 1 Pd at 2.36 Å. From it, that site's other neighbours are 1 S at 3.42 Å. One Ta lies 0.31 Å along the normal and 1.07 Å sideways from a site of Pd, with 5 S at 2.23 (×2), 2.37, 2.67 and 2.94 Å and 2 Pd at 3.08 and 3.41 Å. Those two sites are 2.31 Å apart. Of the host's atoms, these have drawn apart: S–S from 2.08 to 3.33 Å. The sheet bends by 0.5 Å across the cell."}, {"higher_by_eV": {"HSE06": 0.42}, "net_spin_μB": 2, "structure": "One S lies 1.14 Å outwards and 0.43 Å sideways from a site of S, with 1 Ta at 2.23 Å and 1 Pd at 2.38 Å. From it, that site's other neighbours are 1 S at 3.39 Å. One Ta lies 0.11 Å along the normal and 0.95 Å sideways from a site of Pd, with 5 S at 2.23, 2.32, 2.36, 2.62 and 2.96 Å and 2 Pd at 3.14 and 3.43 Å. Those two sites are 2.32 Å apart. The sheet bends by 0.5 Å across the cell."}]}], "lowest_neutral_shapes_of_the_search": [{"method": "r²SCAN+rVV10, roughly, in the small cell", "above_the_lowest_eV": 0.0, "net_spin_μB": 1, "structure": "One S lies 1.15 Å outwards and 0.38 Å sideways from a site of S, with 1 Ta at 2.21 Å and 1 Pd at 2.39 Å. From it, that site's other neighbours are 1 S at 3.41 Å. One Ta lies 0.12 Å along the normal and 1.02 Å sideways from a site of Pd, with 5 S at 2.21, 2.34, 2.37, 2.59 and 3.03 Å and 2 Pd at 3.19 and 3.32 Å. Those two sites are 2.33 Å apart. The sheet bends by 0.4 Å across the cell."}, {"method": "r²SCAN+rVV10, roughly, in the small cell", "above_the_lowest_eV": 0.05, "net_spin_μB": 1, "structure": "One S lies 1.69 Å inwards and 0.23 Å sideways from a site of S, with 1 S at 2.08 Å, 1 Pd at 2.37 Å and 1 Ta at 2.46 Å. One S lies 1.12 Å outwards and 0.99 Å sideways from a site of S, with 1 Ta at 2.20 Å and 1 Pd at 2.48 Å. From it, that site's other neighbours are 1 S at 3.50 Å. One Ta lies 0.11 Å along the normal and 0.82 Å sideways from a site of Pd, with 5 S at 2.20, 2.46, 2.48, 2.53 and 2.67 Å and 2 Pd at 3.14 and 3.52 Å. The sheet bends by 0.6 Å across the cell."}, {"method": "r²SCAN+rVV10, roughly, in the small cell", "above_the_lowest_eV": 1.4, "net_spin_μB": 1, "structure": "One Ta lies 0.55 Å along the normal and 0.30 Å sideways from a site of Pd, with 5 S at 2.28, 2.34, 2.46 (×2) and 2.91 Å and 1 Pd at 3.68 Å. The sheet bends by 0.2 Å across the cell."}, {"method": "r²SCAN+rVV10, roughly, in the small cell", "above_the_lowest_eV": 2.03, "net_spin_μB": 3, "structure": "One Ta lies on a site of Pd, with 4 S at 2.42 (×2) and 2.46 (×2) Å. The sheet bends by 0.2 Å across the cell."}], "run_times": ["r²SCAN+rVV10 single point in our DFT code (48 atoms): 17 s on 4 vCPUs (AMD EPYC).", "r²SCAN+rVV10 rough relaxations of the search, up to eight in turn, in our DFT code, 21 runs (48 atoms): 114 to 2,094 s each on 4 vCPUs (AMD EPYC 9755).", "relaxations with a learned potential, and not DFT (48 atoms): 8 s on one shared H100.", "r²SCAN+rVV10 single point in our DFT code, 6 runs (72 atoms): 18 to 105 s each on 16 vCPUs (AMD EPYC, AMD EPYC 9755).", "r²SCAN+rVV10 relaxation in our DFT code, 10 runs (72 atoms): 96 to 318 s each on 16 vCPUs (AMD EPYC 9755).", "HSE06 single point in our DFT code (72 atoms): 10 s on one H200.", "HSE06 relaxation in our DFT code, 13 runs (72 atoms): 12 to 27 s each on one H100.", "HSE06 search for a lower electronic state in our DFT code, 6 runs (72 atoms): 25 to 61 s each on one H100.", "r²SCAN+rVV10 search for a lower electronic state in our DFT code, 5 runs (72 atoms): 166 to 365 s each on 16 vCPUs (AMD EPYC 9755, Intel Xeon 6975P-C).", "screened hybrid single point in our DFT code (72 atoms): 20 s on one H100.", "screened hybrid single point with a search for a lower electronic state in our DFT code, 4 runs (72 atoms): 30 to 69 s each on one H100.", "rev-vdW-DF2 single point in our DFT code (72 atoms): 16 s on 16 vCPUs (AMD EPYC).", "rev-vdW-DF2 relaxation with a search for a lower electronic state in our DFT code, 4 runs (72 atoms): 75 to 221 s each on 16 vCPUs (AMD EPYC 9755).", "r²SCAN+rVV10 spin–orbit single point in our DFT code (72 atoms): 13 s on one H100.", "r²SCAN+rVV10 spin–orbit single point with a search for a lower electronic state in our DFT code, 4 runs (72 atoms): 13 to 24 s each on one H100.", "r²SCAN+rVV10 single point in our DFT code (180 atoms): 10 s on one H200.", "r²SCAN+rVV10 relaxation in our DFT code, 4 runs (180 atoms): 19 to 38 s each on one H100."]}